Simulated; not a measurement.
{"formula": "La2ZnIn3", "space_group": "Pmm2", "property": "optical response and colour of a metal", "method": {"name": "r²SCAN", "program": "dft", "known_error": "In our tests on 21 metals, its reflectance near 633 nm missed the measured one by 4 percentage points in the median, but by 19 to 28 in copper, TiN and AuAl₂, and in an earlier test by 38 in VN."}, "notes": ["The spectrum is that of independent particles, without local fields or spin–orbit coupling. The free electrons' damping isn't calculated, but taken as 0.1 eV. The transitions between bands are smeared by 0.1 eV, and their lifetimes, which would smooth peaks and dips, are left out.", "A reflectance is a flat surface's at normal incidence, and the colour is that of its mirror reflection in daylight. They and ε are means over polarisations. The film is free-standing and has that mean ε, and the sunlight is AM1.5G. The sphere is far smaller than the wavelength, and a value for a range is a mean over photon energy.", "r²SCAN misplaces the f levels of La, so the transitions from or to them are unreliable.", "The lowest plasmon is taken as the first energy at which ε₁ rises through zero with an ε₂ under 2, or under 5 if that zero is sharp. The strongest peak of energy loss can lie far higher. Over 8 eV ε₁ often grazes zero, so the plasmon can be many eV wide, and another zero could have counted. Its energy hasn't been tested against measurement."], "caution": "The crystal's structure or ground state is in some doubt; see the notes after the results.", "structure": {"cell": {"a": 4.014, "b": 4.843, "c": 8.401}, "sites": [["La", "1a", 0, 0, 0], ["La", "1b", 0, 0.5, 0.4929], ["Zn", "1c", 0.5, 0, 0.3258], ["In", "1c", 0.5, 0, 0.6488], ["In", "1d", 0.5, 0.5, 0.1749], ["In", "1d", 0.5, 0.5, 0.8311]], "relaxed_in": "r²SCAN", "starting_structure": "a calculated one from the Alexandria database"}, "values": {"unscreened_plasma_energy_of_free_electrons_eV": 3.44, "least_unscreened_plasma_energy_over_polarisations_eV": 2.88, "polarisation_of_plasmon_and_onset": "along a", "lowest_plasmon_eV": 12.26, "interband_onset_eV": null, "reflectance_percent": {"450 nm": 47, "550 nm": 49, "633 nm": 56, "650 nm": 57}, "permittivity_at_633_nm": {"ε1": -3.2, "ε2": 18}, "interband_ε2": {"0.5 eV": 39, "0.75 eV": 26, "1 eV": 20, "1.25 eV": 25, "1.5 eV": 30, "2 eV": 17, "3 eV": 13, "5 eV": 8.9}, "plasmonic_quality_−ε1/ε2_at_633_nm": 0.18, "colour_CIELAB": {"L*": 76, "a*": 4, "b*": 4, "C*": 5}, "sunlight_absorbed_by_an_opaque_piece_percent": 45, "daylight_through_a_10_nm_film_percent": 30, "width_of_hyperbolic_range_eV": 0.0, "absorption_of_a_small_sphere_in_water_um2_per_um3": {"400 to 700 nm": 18, "700 to 1350 nm": 5.0}, "mean_interband_ε2_from_800_to_2500_nm": 26}, "ground_state": {"method": "r²SCAN", "program": "dft", "energy_above_hull_meV_per_atom": 29, "magnetic_order": "none"}, "notes_on_the_results": {"notes": ["The free electrons' plasma energy is 3.44 eV (4.1 along a, 3.2 along b and 2.9 along c). The plasmon is given for light polarised along a, where the crystal conducts best. That polarisation's ε₁ first rises through zero at 1.28 eV, but with an ε₂ of 16 that is too damped to count as a plasmon. The lowest zero that is sharp, or has little loss, is the plasmon at 12.26 eV.", "Up to 8 eV, the mean ε₂ of the transitions between bands has a local peak of 31 at 1.5 eV. For light polarised along a, the ε₂ of the transitions between bands is already over 1 at 0.3 eV, the lowest energy that is looked at, so no onset is given. A clear window, in which it stays under 1 just above the plasmon, is looked for only where the plasmon lies under 5 eV.", "At 633 nm, depending on the polarisation, it reflects 59% along a, 53% along b and 55% along c, a contrast of 6 points.", "The absorption of a small sphere of it in water has no strong, clear peak between 0.5 and 5 eV, but rises to 57 μm² per μm³ by 5 eV. The sphere's plasmon needs ε₁ near −3.5 and a small ε₂.", "From 2.14 eV to 2.94 eV, ε₁ is negative for one polarisation and positive for another, and that is the widest of several such stretches. But to count as hyperbolic it has to be larger in size than ε₂ in both, and no such range is 0.05 eV wide. Within that stretch it comes nearest at 2.56 eV, where ε is −3.9 + 9.7i along a, 3.8 + 14i along b and 4.8 + 15i along c.", "The remaining notes are on the crystal's structure and ground state.", "Another structure of this formula, one built by analogy with a form of Sr₂ZnIn₃, in space group Cm, lies 16 meV per atom below the crystal."]}, "run_times": {"this_property": ["r²SCAN single point with independent-particle optics (6 atoms, 378 k-points, 189-point k-mesh for the optics, 108 bands, k·p interpolation between the k-points): 68 s on 4 vCPUs (AMD EPYC)."]}}